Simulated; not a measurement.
{"formula": "Y2MgPd2", "space_group": "P4/mbm", "property": "plasma frequency and Fermi velocity", "method": {"name": "r²SCAN", "program": "The DFT code and BoltzTraP2 26.3.1", "known_error": "In our tests on 28 metals, its plasma frequencies missed the measured ones by 13% in the median and were mostly too high, most of all in the magnets Fe and FeSn, at 1.7 and 2.6 times the measured."}, "notes": ["BoltzTraP2 interpolated the bands from 252 irreducible k-points. The sums over the Fermi surface are at 300 K, without spin–orbit coupling. The plasma frequency is Drude's, unscreened. All electrons are taken to have one mean free path λ, which isn't calculated. Correlations that make electrons heavier are left out."], "values": {"plasma_frequency_eV": 3.86, "rms_fermi_velocity_1e5_m_per_s": 4.26, "resistivity_times_mean_free_path_1e-16_ohm_m2": 15.7, "lowest_plasma_frequency_eV": 3.24, "highest_plasma_frequency_eV": 4.14, "resistivity_times_mean_free_path_along_best_axis_1e-16_ohm_m2": 15.0, "resistivity_times_mean_free_path_along_worst_axis_1e-16_ohm_m2": 17.2}, "structure": {"cell": {"a": 7.67, "c": 3.784}, "sites": [["Y", "4g", 0.1694, 0.6694, 0], ["Mg", "2b", 0, 0, 0.5], ["Pd", "4h", 0.3687, 0.8687, 0.5]], "relaxed_in": "r²SCAN", "starting_structure": "a calculated one from the Materials Project"}, "ground_state": {"method": "r²SCAN", "program": "dft", "energy_above_hull_meV_per_atom": 2, "magnetic_order": "none"}, "notes_on_the_results": {"notes": ["The plasma frequency is 4.14 eV in the ab plane and 3.24 along c, with a root mean square of 3.86. On their own k-mesh, these sums have 0.70 states per eV and atom at the Fermi level.", "The resistivity times λ is 15.0 × 10⁻¹⁶ Ω m² in the ab plane and 17.2 along c, with a harmonic mean of 15.7."]}, "run_times": {"this_property": ["r²SCAN single point with band energies (10 atoms, 192 k-points, bands at 48 k-points): 18 s on 4 vCPUs (AMD EPYC).", "r²SCAN single point with band energies, 4 runs (10 atoms, 192 k-points): from 8 s (bands at 105 k-points) to 15 s (bands at 320 k-points) on 16 vCPUs (AMD EPYC), summing to 49 s.", "BoltzTraP2, band interpolation and Boltzmann transport, 3 runs (10 atoms, 8 bands): from 4 s (48 irreducible k-points) to 6 s (252 irreducible k-points) on 4 vCPUs (AMD EPYC), summing to 15 s.", "Together these used 15 vCPU-minutes."]}}